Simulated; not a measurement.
{"formula": "Mg3Ti3In2", "space_group": "Amm2", "property": "electric field gradients and quadrupole couplings", "method": {"name": "r²SCAN", "program": "dft", "known_error": "In our tests on 74 crystals, none a known magnet or with a U, 83 quadrupole couplings lay typically 10% from the measured ones, but small ones can be far off, and in four salts with nearly degenerate d orbitals Fe's Mössbauer splittings were mostly 1.6 to 3 times too large."}, "notes": ["The gradients are for atoms at rest. Vzz is the tensor's principal value of largest size. A coupling is the size of eQVzz/h, for the isotope's tabulated quadrupole moment Q (Stone, IAEA, INDC(NDS)-0833, 2021). A site's number counts its element's sites in the structure's order.", "Spin–orbit coupling is left out, which can move the gradients at and beside In. In our tests it moved some heavy elements' by next to nothing, and Bi's in Bi₂Se₃ by over half.", "The gradients are those of the magnetic state, whose order, uneven filling of the orbitals or slight distortion can give a site a gradient or an asymmetry that the structure's symmetry forbids. Where it makes a site's atoms differ, the largest is given. An NQR line leaves out the hyperfine field of that order, which would split it.", "The remaining notes are on the crystal's structure and ground state.", "r²SCAN can give a metal moments that are too large, or that the real one lacks, and can choose the wrong order."], "caution": "Some of these results are doubtful; see the notes after them.", "structure": {"cell": {"a": 4.884, "b": 6.239, "c": 10.417}, "sites": [["Mg", "2a", 0, 0, 0], ["Mg", "4e", 0.5, 0.2438, 0.445], ["Ti", "2b", 0.5, 0, 0.7063], ["Ti", "4d", 0, 0.2581, 0.7557], ["In", "2a", 0, 0, 0.5179], ["In", "2b", 0.5, 0, 0.1967]], "relaxed_in": "r²SCAN", "starting_structure": "a calculated one from the Open Quantum Materials Database"}, "values": {"sites": {"Mg1": {"Vzz_1e21_V_per_m2": -1.45, "asymmetry": 0.52, "isotope": "25Mg", "quadrupole_coupling_size_MHz": 6.98, "highest_NQR_line_MHz": 2.0}, "Mg2": {"Vzz_1e21_V_per_m2": -1.17, "asymmetry": 0.73, "isotope": "25Mg", "quadrupole_coupling_size_MHz": 5.64, "highest_NQR_line_MHz": 1.56}, "Ti1": {"Vzz_1e21_V_per_m2": -1.98, "asymmetry": 0.58, "isotope": "49Ti", "quadrupole_coupling_size_MHz": 11.8, "highest_NQR_line_MHz": 2.45}, "Ti2": {"Vzz_1e21_V_per_m2": -2.56, "asymmetry": 0.99, "isotope": "49Ti", "quadrupole_coupling_size_MHz": 15.3, "highest_NQR_line_MHz": 2.93}, "In1": {"Vzz_1e21_V_per_m2": -9.71, "asymmetry": 0.02, "Vzz_axis": "along c", "isotope": "115In", "quadrupole_coupling_size_MHz": 181, "highest_NQR_line_MHz": 30.2}, "In2": {"Vzz_1e21_V_per_m2": 17.1, "asymmetry": 0.24, "Vzz_axis": "along c", "isotope": "115In", "quadrupole_coupling_size_MHz": 319, "highest_NQR_line_MHz": 52.9}}}, "ground_state": {"method": "r²SCAN", "program": "dft", "energy_above_hull_meV_per_atom": 48, "magnetic_order": "ferromagnetic"}, "notes_on_the_results": {"notes": ["By Löwdin's projections, In1's p orbital along the axis of Vzz holds 1.12 electrons, and the two across it 1.14 each on average; In2's p orbital along the axis of Vzz holds 1.02 electrons, and the two across it 1.15 each on average. These counts move charge from anions to cations, so they compare only between sites with like neighbours, and to about 0.03 electron. In our tests an imbalance of under 0.2 electron followed the gradient poorly.", "At Mg1, Mg2, Ti1 and Ti2, a coarser mesh of k-points may change the gradient by up to a quarter, or by 0.04 × 10²¹ V/m² where it is small.", "Where the asymmetry is near 1, Vzz's sign and axis say little."]}, "run_times": {"this_property": ["r²SCAN single point with electric field gradients, 2 runs (8 atoms, spin-polarised): 86 s (1,080 k-points) and 1.8 min (2,600 k-points) on 16 vCPUs.", "r²SCAN single point (8 atoms, 576 k-points, spin-polarised): 37 s on 16 vCPUs (AMD EPYC).", "Together these used 61 vCPU-minutes."]}}